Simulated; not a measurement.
{"formula": "Ca4Pd3Au", "space_group": "Pmm2", "property": "optical response and colour of a metal", "method": {"name": "r²SCAN", "program": "dft", "known_error": "In our tests on 21 metals, its reflectance near 633 nm missed the measured one by 4 percentage points in the median, but by 19 to 28 in copper, TiN and AuAl₂, and in an earlier test by 38 in VN."}, "notes": ["The spectrum is that of independent particles, without local fields or spin–orbit coupling. The free electrons' damping isn't calculated, but taken as 0.1 eV. The transitions between bands are smeared by 0.1 eV, and their lifetimes, which would smooth peaks and dips, are left out.", "A reflectance is a flat surface's at normal incidence, and the colour is that of its mirror reflection in daylight. They and ε are means over polarisations. The film is free-standing and has that mean ε, and the sunlight is AM1.5G. The sphere is far smaller than the wavelength, and a value for a range is a mean over photon energy.", "The lowest plasmon is taken as the first energy at which ε₁ rises through zero with an ε₂ under 2, or under 5 if that zero is sharp. The strongest peak of energy loss can lie far higher. Over 8 eV ε₁ often grazes zero, so the plasmon can be many eV wide, and another zero could have counted. Its energy hasn't been tested against measurement."], "caution": "The crystal's structure or ground state is in some doubt; see the notes after the results.", "values": {"unscreened_plasma_energy_of_free_electrons_eV": 3.73, "least_unscreened_plasma_energy_over_polarisations_eV": 3.35, "polarisation_of_plasmon_and_onset": "along b", "lowest_plasmon_eV": 8.9, "interband_onset_eV": null, "reflectance_percent": {"450 nm": 46, "550 nm": 54, "633 nm": 58, "650 nm": 58}, "permittivity_at_633_nm": {"ε1": -5.7, "ε2": 14}, "interband_ε2": {"0.5 eV": 20, "0.75 eV": 25, "1 eV": 26, "1.25 eV": 23, "1.5 eV": 21, "2 eV": 13, "3 eV": 7.1, "5 eV": 4.4}, "plasmonic_quality_−ε1/ε2_at_633_nm": 0.41, "colour_CIELAB": {"L*": 79, "a*": 1, "b*": 8, "C*": 8}, "sunlight_absorbed_by_an_opaque_piece_percent": 44, "daylight_through_a_10_nm_film_percent": 37, "width_of_hyperbolic_range_eV": 0.0, "absorption_of_a_small_sphere_in_water_um2_per_um3": {"400 to 700 nm": 28, "700 to 1350 nm": 6.3}, "mean_interband_ε2_from_800_to_2500_nm": 23}, "structure": {"cell": {"a": 3.957, "b": 4.426, "c": 10.836}, "sites": [["Ca", "1a", 0, 0, 0], ["Ca", "1b", 0, 0.5, 0.2892], ["Ca", "1c", 0.5, 0, 0.5057], ["Ca", "1d", 0.5, 0.5, 0.7775], ["Pd", "1a", 0, 0, 0.7202], ["Pd", "1b", 0, 0.5, 0.5661], ["Pd", "1c", 0.5, 0, 0.2215], ["Au", "1d", 0.5, 0.5, 0.0653]], "relaxed_in": "r²SCAN", "starting_structure": "a guess, made by putting other elements into another crystal's structure, and relaxing or resizing it with learned potentials"}, "ground_state": {"method": "r²SCAN", "program": "dft", "energy_above_hull_meV_per_atom": 0, "magnetic_order": "none"}, "notes_on_the_results": {"notes": ["The free electrons' plasma energy is 3.73 eV (3.4 along a, 4.4 along b and 3.4 along c). The plasmon is given for light polarised along b, where the crystal conducts best. That polarisation's ε₁ first rises through zero at 6.80 eV, but with an ε₂ of 2.2 that is too damped to count as a plasmon. With such a loss a zero counts only if its width is under a fifth of its energy, and this one's width is 4.71 eV. The lowest zero that is sharp, or has little loss, is the plasmon at 8.90 eV.", "Up to 8 eV, the mean ε₂ of the transitions between bands has a local peak of 29 at 0.9 eV. For light polarised along b, the ε₂ of the transitions between bands is already over 1 at 0.3 eV, the lowest energy that is looked at, so no onset is given. A clear window, in which it stays under 1 just above the plasmon, is looked for only where the plasmon lies under 5 eV.", "At 633 nm, depending on the polarisation, it reflects 58% along a, 60% along b and 55% along c, a contrast of 5 points.", "The absorption of a small sphere of it in water has no strong, clear peak between 0.5 and 5 eV, but rises to 87 μm² per μm³ by 5 eV. The sphere's plasmon needs ε₁ near −3.5 and a small ε₂.", "From 0.68 eV to 1.52 eV, ε₁ is negative for one polarisation and positive for another, and that is the widest of several such stretches. But to count as hyperbolic it has to be larger in size than ε₂ in both, and no such range is 0.05 eV wide. Within that stretch it comes nearest at 0.80 eV, where ε is 2.2 + 24i along a, −13 + 38i along b and 5.8 + 28i along c.", "The remaining notes are on the crystal's structure and ground state.", "Learned potentials relaxed some other structures of this formula and put them higher, and DFT didn't calculate them, so one may still be lower."]}, "run_times": {"this_property": ["r²SCAN single point with independent-particle optics (8 atoms, 336 k-points, 89 empty bands, k·p interpolation between the k-points): 49 min on 4 vCPUs (AMD EPYC)."]}}